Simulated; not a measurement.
{"material": "amorphous Hf₀.₆Si₀.₄O₂ on Si", "family": "amorphous insulators on silicon, germanium and other cubic channels", "design": {"channel": "Si", "host": "Hf", "guest": "Si", "share": 0.4, "nitrogen": 0}, "what": "one cell of amorphous Hf₀.₆Si₀.₄O₂", "formula": "Hf21O70Si14", "method": "Quenched from the melt with the learned potential PET-MAD, which also gave the vibrations, and relaxed with its cell in r²SCAN (our DFT code). The gap with vibrations is from one snapshot, so its difference from the gap at rest is noisy. A gap is at Γ. It passes over one filled level for every 20 anions, and up to as many empty ones that are spread over fewer than ten atoms. The optical permittivity is from r²SCAN in VASP.", "check_against_measurements": {"summary": "This method failed its check, against internal photoemission from one group on 12 channels and photoemission from seven groups on silicon. Between channels, a change in the insulator's conduction edge over the channel's valence edge was 0.68 eV off (root mean square), where 0.5 was allowed and predicting no change gives 0.70. A change of insulator was 0.69 eV off for electrons, against 0.64, and 0.87 for holes, against 0.92. Without silica, both were about twice as far off as predicting no change. Against internal photoemission, the conduction edges of insulators other than silica lay 0.5 eV too low on silicon, on average, and 0.5 eV too high on germanium. Barriers for holes were 0.7 eV too high on average, and Al₂O₃'s and HfO₂'s on silicon 0.9 to 2.3 eV too high. Nine of the alloy channels weren't compared, SiGe among them. The channel's gap, which the barrier for electrons subtracts, is unchecked, as are the density, the permittivity and the bonds.", "properties": {}}, "caveats": ["By our own rule, a cell is partly crystallised if its cations' strongest Bragg peak is over half a perfect crystal's. Glassy ones have 0.15 to 0.4 of it, and some lie between.", "The hybrid's gaps of these glasses can miss those of real films by about 2 eV either way. Silica's is 9.9 eV against a measured 8.9 (Afanas'ev and Stesmans, 2000)."], "quench_ps": 13.8, "partly_crystallised": false, "density_g_cm3": 5.526, "optical_permittivity_zz": 2.969, "gap_ev": {"r2scan": 4.824, "hse06": 5.925, "dielectric_dependent_pbe0": 7.53, "dielectric_dependent_pbe0_with_vibrations": 7.202}, "cations": {"Hf": {"anions_around": 5.762, "median_bond_angstrom": 2.086}, "Si": {"anions_around": 4.071, "median_bond_angstrom": 1.627}}, "largest_force_left_ev_angstrom": 0.03, "structure_from_learned_potential": {"lattice_angstrom": [[11.737, 0.0, 0.0], [0.0, 11.737, 0.0], [0.0, 0.0, 11.737]], "sites_fractional": [["O", 0.2634, 0.6489, 0.0311], ["O", 0.363, 0.6073, 0.8339], ["O", 0.967, 0.249, 0.6863], ["O", 0.509, 0.1981, 0.2211], ["O", 0.6439, 0.7806, 0.0771], ["O", 0.5043, 0.9974, 0.1265], ["O", 0.4447, 0.0373, 0.6506], ["Si", 0.179, 0.6189, 0.132], ["Si", 0.3082, 0.6899, 0.5824], ["O", 0.3285, 0.2226, 0.6955], ["Hf", 0.5074, 0.5598, 0.7386], ["O", 0.0895, 0.2763, 0.1381], ["O", 0.2626, 0.1671, 0.0523], ["Si", 0.1789, 0.699, 0.3708], ["Si", 0.4742, 0.0646, 0.2412], ["O", 0.4242, 0.3342, 0.0664], ["Hf", 0.1803, 0.0718, 0.925], ["O", 0.9566, 0.8478, 0.0123], ["O", 0.8938, 0.0169, 0.8981], ["O", 0.6229, 0.0175, 0.8619], ["Hf", 0.228, 0.5086, 0.7975], ["Hf", 0.5817, 0.9204, 0.0078], ["Hf", 0.7429, 0.1236, 0.9412], ["O", 0.6919, 0.5837, 0.1578], ["O", 0.5638, 0.6001, 0.3729], ["O", 0.3796, 0.3099, 0.496], ["Hf", 0.9431, 0.6314, 0.7994], ["O", 0.9152, 0.0481, 0.2585], ["O", 0.853, 0.7422, 0.1643], ["O", 0.0976, 0.6021, 0.8411], ["Hf", 0.8134, 0.5182, 0.5769], ["O", 0.2485, 0.2731, 0.2835], ["O", 0.5428, 0.27, 0.6634], ["O", 0.1807, 0.4806, 0.1641], ["Si", 0.0539, 0.3012, 0.7798], ["O", 0.2123, 0.0491, 0.6224], ["Hf", 0.7064, 0.3757, 0.762], ["O", 0.9144, 0.0944, 0.4852], ["O", 0.2345, 0.3978, 0.9225], ["Hf", 0.0659, 0.3797, 0.2721], ["O", 0.3916, 0.4349, 0.3123], ["O", 0.316, 0.0467, 0.8314], ["O", 0.2504, 0.8097, 0.6147], ["Si", 0.6486, 0.7007, 0.4167], ["Hf", 0.1934, 0.1179, 0.2089], ["Hf", 0.4192, 0.681, 0.9746], ["Hf", 0.2138, 0.9305, 0.5009], ["O", 0.9875, 0.2462, 0.36], ["O", 0.9939, 0.3644, 0.8883], ["O", 0.8296, 0.5006, 0.755], ["Si", 0.9812, 0.1025, 0.366], ["O", 0.2947, 0.6714, 0.4449], ["Hf", 0.5948, 0.1082, 0.7115], ["Si", 0.3195, 0.084, 0.6993], ["O", 0.7276, 0.205, 0.7877], ["O", 0.9473, 0.4228, 0.4936], ["O", 0.6128, 0.3856, 0.1488], ["O", 0.8771, 0.6356, 0.9625], ["O", 0.7708, 0.4006, 0.9602], ["O", 0.755, 0.638, 0.4785], ["O", 0.9357, 0.431, 0.1828], ["O", 0.0986, 0.9369, 0.862], ["Si", 0.7172, 0.7194, 0.1754], ["Hf", 0.9149, 0.0144, 0.0959], ["O", 0.445, 0.8407, 0.9524], ["O", 0.0906, 0.0344, 0.0887], ["O", 0.875, 0.1835, 0.0483], ["O", 0.1221, 0.3982, 0.7017], ["O", 0.687, 0.7656, 0.3002], ["O", 0.1144, 0.0603, 0.3608], ["Hf", 0.0912, 0.5121, 0.5424], ["Si", 0.3071, 0.3541, 0.3854], ["O", 0.4355, 0.6665, 0.6266], ["O", 0.4837, 0.5701, 0.0924], ["O", 0.0843, 0.6002, 0.3979], ["O", 0.964, 0.6026, 0.6226], ["O", 0.2208, 0.5884, 0.6317], ["O", 0.3896, 0.4349, 0.6929], ["Si", 0.9354, 0.7141, 0.0588], ["O", 0.0506, 0.6573, 0.103], ["O", 0.5911, 0.7981, 0.4937], ["Hf", 0.9161, 0.3485, 0.0362], ["O", 0.7447, 0.9951, 0.0606], ["Si", 0.5393, 0.2716, 0.1089], ["O", 0.6552, 0.0363, 0.5828], ["O", 0.5755, 0.4237, 0.8564], ["O", 0.9265, 0.801, 0.7936], ["O", 0.5491, 0.0225, 0.3475], ["O", 0.1844, 0.4056, 0.4297], ["Hf", 0.525, 0.5067, 0.2429], ["Hf", 0.9036, 0.2581, 0.5363], ["Si", 0.9685, 0.9014, 0.8761], ["Hf", 0.5285, 0.952, 0.4958], ["O", 0.3367, 0.0518, 0.2538], ["Hf", 0.258, 0.3397, 0.0713], ["O", 0.1282, 0.8215, 0.4006], ["O", 0.222, 0.6894, 0.2411], ["O", 0.1209, 0.1958, 0.8365], ["O", 0.5766, 0.6314, 0.8923], ["O", 0.6144, 0.2043, 0.0164], ["Hf", 0.6406, 0.5095, 0.0011], ["O", 0.3667, 0.9336, 0.4539], ["Si", 0.412, 0.3116, 0.6334], ["O", 0.6442, 0.5084, 0.6524], ["O", 0.7664, 0.3418, 0.5875]]}, "structure_after_r2scan": {"lattice_angstrom": [[12.003, 0.44, -0.043], [0.44, 11.755, 0.016], [-0.043, 0.016, 11.221]], "sites_fractional": [["O", 0.2558, 0.604, 0.9825], ["O", 0.3615, 0.6395, 0.7998], ["O", 0.0416, 0.2529, 0.6946], ["O", 0.463, 0.2058, 0.2386], ["O", 0.6845, 0.7941, 0.0442], ["O", 0.503, 0.995, 0.1595], ["O", 0.4676, 0.0213, 0.6676], ["Si", 0.1838, 0.587, 0.1006], ["Si", 0.3241, 0.6788, 0.5537], ["O", 0.3409, 0.2048, 0.7265], ["Hf", 0.505, 0.5437, 0.7311], ["O", 0.0821, 0.2602, 0.1361], ["O", 0.2657, 0.1322, 0.0615], ["Si", 0.2101, 0.6958, 0.3338], ["Si", 0.4623, 0.07, 0.272], ["O", 0.3804, 0.3305, 0.0567], ["Hf", 0.1705, 0.0533, 0.9275], ["O", 0.95, 0.8547, 0.0189], ["O", 0.869, 0.0308, 0.9138], ["O", 0.6102, 0.0448, 0.891], ["Hf", 0.2259, 0.547, 0.792], ["Hf", 0.584, 0.9315, 0.0249], ["Hf", 0.7204, 0.1525, 0.9752], ["O", 0.7108, 0.5814, 0.112], ["O", 0.5482, 0.6079, 0.367], ["O", 0.3416, 0.2929, 0.5156], ["Hf", 0.9328, 0.6571, 0.7859], ["O", 0.9123, 0.0358, 0.2845], ["O", 0.8651, 0.7249, 0.1734], ["O", 0.0931, 0.6498, 0.8042], ["Hf", 0.8174, 0.5139, 0.5715], ["O", 0.2262, 0.2592, 0.2982], ["O", 0.5322, 0.2575, 0.6441], ["O", 0.1619, 0.455, 0.1306], ["Si", 0.0917, 0.3349, 0.7998], ["O", 0.2588, 0.0473, 0.5841], ["Hf", 0.7285, 0.3879, 0.7826], ["O", 0.9382, 0.0957, 0.5192], ["O", 0.2013, 0.397, 0.8793], ["Hf", 0.0597, 0.3652, 0.2823], ["O", 0.3681, 0.4184, 0.3271], ["O", 0.2943, 0.0126, 0.82], ["O", 0.2527, 0.7991, 0.5649], ["Si", 0.6506, 0.6865, 0.3978], ["Hf", 0.1855, 0.1075, 0.2154], ["Hf", 0.4128, 0.6957, 0.9578], ["Hf", 0.2628, 0.932, 0.4525], ["O", 0.9938, 0.2315, 0.3671], ["O", 0.9889, 0.3752, 0.8923], ["O", 0.8306, 0.5247, 0.759], ["Si", 0.9861, 0.0889, 0.3866], ["O", 0.326, 0.6489, 0.4074], ["Hf", 0.6048, 0.1154, 0.7202], ["Si", 0.3362, 0.0671, 0.6976], ["O", 0.7216, 0.2143, 0.8043], ["O", 0.9598, 0.427, 0.4857], ["O", 0.5398, 0.4149, 0.1744], ["O", 0.9117, 0.6379, 0.9614], ["O", 0.7609, 0.3916, 0.9713], ["O", 0.753, 0.5971, 0.4366], ["O", 0.9324, 0.4317, 0.1922], ["O", 0.0678, 0.9501, 0.8517], ["Si", 0.732, 0.7105, 0.1495], ["Hf", 0.9042, 0.0193, 0.1107], ["O", 0.4517, 0.8502, 0.9692], ["O", 0.0811, 0.0298, 0.0956], ["O", 0.8658, 0.1912, 0.0707], ["O", 0.1116, 0.4419, 0.6964], ["O", 0.6728, 0.7501, 0.2721], ["O", 0.1159, 0.0411, 0.3695], ["Hf", 0.0852, 0.539, 0.5362], ["Si", 0.2851, 0.3423, 0.395], ["O", 0.4494, 0.6478, 0.5967], ["O", 0.4695, 0.6069, 0.101], ["O", 0.1058, 0.638, 0.3907], ["O", 0.9447, 0.6219, 0.6008], ["O", 0.235, 0.5884, 0.6062], ["O", 0.385, 0.4266, 0.7054], ["Si", 0.9511, 0.7186, 0.0645], ["O", 0.0751, 0.6752, 0.1103], ["O", 0.6345, 0.7856, 0.4955], ["Hf", 0.9124, 0.3495, 0.0434], ["O", 0.7341, 0.0179, 0.0918], ["Si", 0.4923, 0.2918, 0.1335], ["O", 0.678, 0.021, 0.6078], ["O", 0.5778, 0.4184, 0.8557], ["O", 0.8942, 0.8241, 0.7908], ["O", 0.546, 0.0488, 0.3831], ["O", 0.1661, 0.4163, 0.423], ["Hf", 0.4357, 0.5525, 0.2679], ["Hf", 0.9463, 0.2614, 0.5579], ["Si", 0.9431, 0.9166, 0.8772], ["Hf", 0.5589, 0.9391, 0.5149], ["O", 0.3299, 0.0428, 0.2979], ["Hf", 0.2227, 0.3062, 0.0312], ["O", 0.2028, 0.8293, 0.3174], ["O", 0.2622, 0.6294, 0.2109], ["O", 0.1391, 0.2143, 0.8871], ["O", 0.5556, 0.6227, 0.8934], ["O", 0.5931, 0.2393, 0.0508], ["Hf", 0.6069, 0.4958, 0.0229], ["O", 0.4183, 0.8858, 0.4561], ["Si", 0.4012, 0.299, 0.6472], ["O", 0.6516, 0.4991, 0.6519], ["O", 0.8077, 0.3381, 0.6181]]}, "run_times": ["r²SCAN and HSE06 on the channel's crystal in our DFT code (8 atoms): 26 s on 16 vCPUs (Intel Xeon).", "melt, quench and vibrations of the glass with PET-MAD, 6 runs (105 atoms): 1,187 to 1,259 s each on 4 vCPUs (Intel Xeon).", "r²SCAN relaxation of the glass in our DFT code, 6 runs (105 atoms): 178 to 429 s each on 16 vCPUs (AMD EPYC, Intel Xeon).", "levels of the glass in our DFT code, once with HSE06 and twice with dielectric-dependent PBE0, 6 runs (105 atoms): 356 to 573 s each on 16 vCPUs (AMD EPYC, Intel Xeon).", "melt and quench of the insulator on the channel with PET-MAD, 10 runs (224 atoms): 800 to 2,045 s each on 16 vCPUs (AMD EPYC, Intel Xeon).", "r²SCAN relaxation of the stack in our DFT code, 10 runs (224 atoms): 134 to 281 s each on 16 vCPUs (AMD EPYC, Intel Xeon)."]}